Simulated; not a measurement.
{"formula": "TaVGeC", "space_group": "P-6m2", "property": "plasma frequency and Fermi velocity", "method": {"name": "r²SCAN", "program": "The DFT code and BoltzTraP2 26.3.1", "known_error": "In our tests on 28 metals, its plasma frequencies missed the measured ones by 13% in the median and were mostly too high, most of all in the magnets Fe and FeSn, at 1.7 and 2.6 times the measured."}, "notes": ["BoltzTraP2 interpolated the bands from 192 irreducible k-points. The sums over the Fermi surface are at 300 K, without spin–orbit coupling. The plasma frequency is Drude's, unscreened. All electrons are taken to have one mean free path λ, which isn't calculated. Correlations that make electrons heavier are left out."], "structure": {"cell": {"a": 3.137, "c": 12.2}, "sites": [["Ta", "2g", 0, 0, 0.3338], ["V", "2h", "1/3", "2/3", 0.1528], ["Ge", "1a", 0, 0, 0], ["Ge", "1d", "1/3", "2/3", 0.5], ["C", "2i", "2/3", "1/3", 0.235]], "relaxed_in": "r²SCAN", "starting_structure": "a calculated one from the Open Quantum Materials Database"}, "values": {"plasma_frequency_eV": 4.04, "rms_fermi_velocity_1e5_m_per_s": 4.54, "resistivity_times_mean_free_path_1e-16_ohm_m2": 15.9, "lowest_plasma_frequency_eV": 3.57, "highest_plasma_frequency_eV": 4.26, "resistivity_times_mean_free_path_along_best_axis_1e-16_ohm_m2": 14.4, "resistivity_times_mean_free_path_along_worst_axis_1e-16_ohm_m2": 19.9}, "ground_state": {"method": "r²SCAN", "program": "dft", "energy_above_hull_meV_per_atom": 30, "magnetic_order": "none"}, "notes_on_the_results": {"notes": ["The plasma frequency is 4.26 eV in the ab plane and 3.57 along c, with a root mean square of 4.04. On their own k-mesh, these sums have 0.39 states per eV and atom at the Fermi level.", "The resistivity times λ is 14.4 × 10⁻¹⁶ Ω m² in the ab plane and 19.9 along c, with a harmonic mean of 15.9."]}, "run_times": {"this_property": ["r²SCAN single point with band energies, 2 runs (8 atoms, 588 k-points): 17 s (bands at 81 k-points) and 26 s (bands at 192 k-points) on 4 vCPUs (AMD EPYC).", "r²SCAN single point with band energies (8 atoms, 588 k-points, bands at 320 k-points): 17 s on 16 vCPUs (Intel Xeon).", "BoltzTraP2, band interpolation and Boltzmann transport, 2 runs (8 atoms, 6 bands): 6 s (81 irreducible k-points) and 6 s (192 irreducible k-points) on 4 vCPUs (AMD EPYC).", "Together these used 8.2 vCPU-minutes."]}}